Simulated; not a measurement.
{"material": "amorphous Ta₆₇Bi₁₇Si₁₆ oxide", "nominal_atomic_percent": {"Bi": 5.23, "O": 69.23, "Si": 4.92, "Ta": 20.62}, "how_its_cells_were_made": "The learned potential PET-MAD-S 1.6 cooled 6 melts of about 101 atoms (starting temperature 3900 to 4500 K) at 85 to 98 K/ps, with its pressure corrected to DFT's, to 45% of their starting temperature, and then to 300 K in a few ps. VASP, in r²SCAN+rVV10 without spin, then relaxed each glass's atoms and volume at 0 K. Springs kept the hot anions from pairing. So fast a quench leaves more disorder than a real glass has, and the composition may really crystallise or unmix.", "cell": "Number 1 of 6. One cell's values scatter about the glass's.", "atoms_in_the_cell": {"Bi": 5, "O": 70, "Si": 5, "Ta": 21}, "structure": {"method": "A learned potential's quench, last relaxed in r²SCAN+rVV10 by our DFT code.", "cubic_cell_side_angstrom": 11.18, "positions_angstrom": {"Bi": [[1.6, 3.35, 6.63], [6.62, 9.5, 11.03], [9.89, 5.85, 5.22], [4.66, 0.98, 0.99], [0.61, 3.11, 10.45]], "O": [[10.43, 2.32, 2.8], [6.83, 1.07, 8.26], [0.55, 4.06, 1.07], [7.77, 9.71, 8.52], [5.66, 10.37, 1.83], [5.03, 4.85, 8.59], [3.06, 0.01, 8.28], [5.84, 7.69, 1.22], [6.54, 1.94, 0.36], [5.37, 10.18, 7.63], [8.64, 1.41, 5.09], [8.97, 2.82, 9.65], [10.42, 5.22, 3.24], [10.48, 10.01, 1.26], [11.15, 0.66, 4.5], [0.88, 1.42, 7.23], [4.11, 9.27, 5.44], [0.36, 10.67, 9.43], [2.01, 9.58, 0.08], [10.26, 8.08, 10.52], [2.08, 9.11, 7.21], [0.75, 7.59, 1.94], [6.29, 7.58, 9.69], [3.8, 3.55, 0.85], [8.37, 3.86, 4.01], [9.6, 8.01, 7.93], [8.35, 0.25, 10.18], [8.44, 0.8, 1.82], [6.26, 8.55, 3.87], [3.4, 11.03, 2.92], [1.91, 1.35, 10.95], [8.48, 9.56, 6.03], [4.83, 2.31, 2.95], [6.44, 2.82, 5.34], [8.58, 3.59, 6.61], [0.94, 0.3, 2.14], [3.59, 8.44, 2.92], [10.58, 7.83, 4.87], [11.0, 3.82, 7.7], [2.02, 5.09, 2.95], [2.1, 2.56, 2.95], [8.69, 3.57, 1.02], [10.48, 1.24, 0.26], [4.56, 1.87, 6.98], [1.6, 9.79, 4.51], [8.38, 8.65, 1.76], [3.91, 3.8, 4.68], [4.51, 2.23, 9.69], [8.36, 6.62, 3.92], [5.22, 10.93, 10.25], [5.39, 0.28, 4.59], [1.46, 7.41, 9.79], [3.7, 8.66, 9.35], [2.79, 1.34, 5.19], [11.16, 10.05, 6.5], [9.29, 0.46, 7.52], [0.47, 3.84, 4.96], [9.37, 10.34, 3.8], [6.88, 5.59, 2.2], [2.39, 4.24, 9.65], [0.64, 6.94, 7.12], [9.33, 6.35, 1.3], [7.26, 7.44, 7.03], [4.7, 7.2, 7.28], [5.12, 5.48, 11.03], [2.03, 7.12, 4.61], [10.3, 5.51, 9.35], [3.28, 7.3, 0.49], [7.78, 5.3, 8.53], [4.17, 5.88, 2.34]], "Si": [[8.12, 0.14, 8.57], [8.03, 2.89, 5.25], [8.24, 8.66, 7.35], [2.64, 8.29, 10.48], [4.72, 6.55, 0.93]], "Ta": [[4.76, 2.04, 5.07], [10.21, 8.05, 1.15], [0.48, 3.69, 2.95], [1.86, 0.37, 3.88], [0.78, 11.11, 0.13], [9.63, 11.04, 5.64], [2.4, 7.04, 2.76], [4.06, 8.92, 7.36], [8.6, 4.86, 2.33], [9.23, 4.08, 8.34], [7.23, 7.51, 2.71], [11.0, 7.13, 8.86], [1.0, 8.33, 5.66], [4.15, 4.03, 10.09], [6.2, 6.41, 8.34], [10.12, 0.37, 2.59], [3.62, 3.82, 2.75], [8.35, 1.81, 0.21], [4.96, 0.74, 8.48], [4.81, 9.86, 3.71], [1.26, 10.91, 7.82]]}}, "density": {"method": "The volume that VASP's r²SCAN+rVV10 gave after the learned potential's quench.", "known_error": "It was 4% from the measured density (root mean square) in 45 oxide glasses and dense films.", "g_per_cm3": 7.26}, "thermal_conductivity": {"method": "Calculated by the harmonic theory of Allen and Feldman, in r²SCAN+rVV10 without spin, by our plane-wave PAW DFT code. That relaxed the cell's atoms again at its volume, to 0.003 eV/Å, and found its force constants by perturbation theory, at 500 eV and Γ. They were interpolated to 4×4×4 wavevectors, with the long-ranged forces of the Born charges. A mode's diffusivity sums its couplings to the others by the heat flux, and we gave that sum's delta function a Gaussian's standard deviation of 1.1 meV, which is four spacings of the lower half of the modes. The modes have Bose–Einstein statistics, and the structure is frozen at every temperature. Anharmonicity, the long free paths of sound waves, any electrons' heat and a film's interfaces are left out.", "known_error": "It usually reads low, and it failed its check on films. For about 55 bulk oxide glasses at room temperature, it gave a median 0.8 of the measured value, and 0.65 to 1.1 for eight in ten. About a quarter of those were measured as diffusivities, which we multiplied by our own heat capacities. For 19 oxide and nitride films the median was 0.8 too, but that range was 0.5 to 1.6, and it predicted the changes between one laboratory's films no better than assuming none. In–Zn and In–Ga–Zn oxides read 0.45 to 0.75, and no oxide of Hf or Zr could be checked. Other temperatures are nearly unchecked, and the cold values can be much lower still, as Si₃N₄'s was at 100 K.", "cautions": ["Some of these results are doubtful; see the notes after them."], "at_300_k_w_per_m_k": 0.666, "along_x_y_and_z_at_300_k_w_per_m_k": [0.643, 0.699, 0.655], "by_temperature_w_per_m_k": {"100 K": 0.354, "150 K": 0.475, "200 K": 0.559, "250 K": 0.62, "300 K": 0.666, "400 K": 0.726, "500 K": 0.761, "600 K": 0.784}, "notes_on_the_results": {"cautions": ["In this cell, some interpolated modes away from Γ are imaginary, and are left out."]}}, "dielectric_response": {"method": "Perturbation theory in r²SCAN+rVV10 by our DFT code, on a shifted 2×2×2 mesh, with the ions' part from the harmonic modes at Γ. One soft mode can dominate that part in a cell.", "known_error": "These weren't themselves checked against measurements. In 356 oxide cells both constants were a median 2% above those of a method in VASP, whose static constant erred by about 25% against measured oxides. That one was 1.6 to 1.8 times too high for five of nine films with much La or Zr, and only 0.4 to 0.6 of the four highest measured constants, those of Nb₂O₅, SrTa₂O₆, LaLuO₃ and a bismuth borate.", "electronic_dielectric_constant": 4.25, "static_dielectric_constant": 26.2, "mean_born_charges_e": {"Bi": 4.37, "O": -2.46, "Si": 4.08, "Ta": 6.2}}, "run_times": ["r²SCAN+rVV10 relaxation, perturbation theory with a field and Allen–Feldman sums in our DFT code (101 atoms): 598 s on 16 vCPUs (AMD EPYC)."]}